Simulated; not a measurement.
{"formula": "Ni2CuAl2", "space_group": "C2/c", "property": "Bader charges", "method": {"name": "r²SCAN, with Bader's analysis of the density", "program": "our DFT code", "known_error": "In our tests on over 100 crystals, our DFT code's and VASP's mean charges of an element differed by 0.01 e in the median, and by about 0.3 e at most, in perchlorates, where our DFT code's match a calculation with all the electrons."}, "notes": ["A Bader charge is not an oxidation state: in a salt it's usually smaller, and in an alloy it also counts how the atoms share the space.", "Our own script averages the atoms' charges, and gives any maximum of the density on a bond between two like atoms of a non-metal or metalloid to those atoms.", "Electrons between the atoms, as in an electride, count as an atom's unless the density has a maximum there."], "structure": {"cell": {"a": 8.739, "b": 4.474, "c": 6.535, "beta": 111.87}, "sites": [["Ni", "8f", 0.1083, 0.1532, 0.4576], ["Cu", "4e", 0, 0.6839, 0.25], ["Al", "8f", 0.1815, 0.3435, 0.147]], "relaxed_in": "r²SCAN", "starting_structure": "a calculated one from the Alexandria database"}, "values": {"mean_charges_e": {"Ni": -1.35, "Cu": -0.8, "Al": 1.75}, "mean_basin_volumes_Å3": {"Ni": 16.1, "Cu": 14.2, "Al": 6.4}}, "ground_state": {"method": "r²SCAN", "program": "our DFT code", "energy_above_hull_meV_per_atom": 108, "magnetic_order": "none"}, "run_times": {"this_property": ["Our DFT code, r²SCAN single point with Bader charges (10 atoms, 810 k-points): 23 s on 16 vCPUs (Intel Xeon)."]}}